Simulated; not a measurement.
{"formula": "Rb3Ti2Cl9", "space_group": "Cmc2_1", "property": "surface energy and band edges", "of": {"face": "(0 2 1)", "terminations": ["Cl, with Rb at 0.85 Å beneath it as cut", "Cl, with Rb at 0.90 Å beneath it as cut"]}, "method": {"name": "r²SCAN+U+rVV10 (U = 1.4 eV on Ti) on a slab", "program": "dft", "known_error": "Magnets with a gap are untested, and on ten faces of other crystals ionisation energies were on average 0.8 eV too low in r²SCAN and 0.4 eV off in HSE06, and up to 1.7 and 1.1 too low. No slab in those tests had a U."}, "notes": ["The slab was started in the crystal's magnetic order, and no other was tried at the face.", "The band edges are the crystal's own, and leave out the face's states in the gap, which either side may hold.", "The moments are sizes, for each element's outermost atoms, however deep those lie. Each is within a sphere whose radius is about 0.4 of its atom's shortest bond, so a change in that bond at the face changes the value by that alone.", "The cut isn't flat, but goes round some atoms.", "The cut breaks 20.0 Rb–Cl (3.49 to 3.85 Å) bonds per nm², for the two new faces together.", "The slab's two sides differ, so its energy and stress are their means, and any pair of numbers is in the order of the terminations.", "The slab is bare and stoichiometric. A learned potential (PET-OMat) chose its cut and starting positions, from which r²SCAN+U+rVV10 relaxed it, with its middle held. A reconstruction may have been missed.", "The remaining notes are on the crystal's structure and ground state.", "In our tests on five chlorides and bromides, the gap in r²SCAN with a U was up to 1.5 eV too narrow.", "r²SCAN+U+rVV10 can choose the wrong magnetic order, or give one to a crystal that really has none.", "A U can give moments to a compound with one d electron that really has none, as it does the metal SrVO₃, and VO₂, whose ions really pair.", "With a U, an order of the d orbitals can distort a crystal far more than it really does."], "caution": "Some of these results are doubtful; see the notes after them.", "structure": {"cell": {"a": 6.972, "b": 12.233, "c": 17.652}, "sites": [["Rb", "4a", 0, 0.0071, 0], ["Rb", "4a", 0, 0.3246, 0.3247], ["Rb", "4a", 0, 0.3365, 0.6774], ["Ti", "4a", 0, 0.3373, 0.0951], ["Ti", "4a", 0, 0.3428, 0.9085], ["Cl", "4a", 0, 0.1707, 0.1634], ["Cl", "4a", 0, 0.1785, 0.838], ["Cl", "4a", 0, 0.4986, 0.0048], ["Cl", "8b", 0.2375, 0.2592, 0.0004], ["Cl", "8b", 0.245, 0.4253, 0.8386], ["Cl", "8b", 0.2481, 0.0867, 0.6632]], "relaxed_in": "r²SCAN+U+rVV10 (U = 1.4 eV on Ti)", "starting_structure": "a calculated one from the Materials Cloud three-dimensional crystals database, as copied in the data set Massive Atomic Diversity", "slab": {"atoms": 84, "thickness_A": 17.3, "surface_cell": {"a": 6.97, "b": 19.0, "gamma": 100.6}}}, "values": {"mean_surface_energy_J_per_m2": 0.24, "ionisation_energy_eV": [5.02, 5.11], "electron_affinity_eV": [3.51, 3.6], "filled_surface_states_above_valence_top_eV": 0.36, "empty_surface_states_below_conduction_bottom_eV": 0.29, "mean_tensile_surface_stress_averaged_over_directions_N_per_m": -0.1, "outer_atoms_move_out_from_slab_middle_A": [{"Cl": -0.01}, {"Cl": 0.01}], "moment_within_spheres_of_topmost_atoms_μB": [{"Ti": 0.78}, {"Ti": 0.8}], "their_moment_within_spheres_in_the_crystal_μB": [{"Ti": 0.79}, {"Ti": 0.81}]}, "ground_state": {"method": "r²SCAN+U+rVV10", "program": "dft", "energy_above_hull_meV_per_atom": 0, "magnetic_order": "ferromagnetic", "kind_of_order_is_decided_in_this_method": false}, "notes_on_the_results": {"notes": ["A calculation of the band edges in HSE06 failed.", "In the slab's middle, the orbitals that have a U started from the crystal's own filling. Near its faces they went on from a thinner slab's, which had started from that too. The free atoms were slightly shaken. Some or all of the outer Ti ions ended in another filling than the crystal's. The outer ions' other fillings weren't searched, and one may lie lower.", "Another cut of this face gives 0.25 J/m², as the mean of its two sides.", "The remaining notes are on the crystal's structure and ground state.", "The crystal's relaxation began in space group P6_3/mmc with 28 atoms in the primitive cell, and didn't keep that symmetry.", "The magnetic order is undecided, since the lowest states are too close to rank with confidence.", "The gap depends on the order: in r²SCAN+U+rVV10 and on the same k-points, another state, with opposed spins and no net moment, has a gap that is 0.05 eV wider."]}, "run_times": {"this_property": ["The learned potential PET-OMat, first guess at the structure, which DFT may not use (28 atoms): 8 s on 4 vCPUs (AMD EPYC).", "The learned potential PET-OMat, screening and relaxations of candidate slabs, 5 runs: from 69 s (at most 96 atoms, 1 face) to 5.3 min (at most 200 atoms, 2 faces) on 16 vCPUs (AMD EPYC), summing to 15 min.", "r²SCAN+U+rVV10 relaxation in a fixed cell, 10 runs (spin-polarised): from 89 s (28 atoms, 24 k-points, 5 steps) to 11 min (56 atoms, 3 k-points, cell with vacuum, 13 steps) on 16 vCPUs (AMD EPYC), summing to 68 min.", "r²SCAN+U+rVV10 single point, 17 runs (spin-polarised): from 21 s (28 atoms, 18 k-points) to 5.5 min (84 atoms, 9 k-points, cell with vacuum) on 16 vCPUs (AMD EPYC), summing to 31 min.", "r²SCAN+U+rVV10 single point with band energies, 3 runs (spin-polarised): from 16 s (28 atoms, 12 k-points, bands at 1 k-point) to 5.5 min (84 atoms, 10 k-points, bands at 11 k-points, cell with vacuum) on 16 vCPUs (AMD EPYC), summing to 9.8 min.", "HSE06 single point (28 atoms, 12 k-points, spin-polarised): 69 s on 32 vCPUs (AMD EPYC).", "HSE06 single point, with its SCF unconverged, 4 runs (56 atoms, spin-polarised, cell with vacuum): from 6.9 min (2 k-points) to 13 min (3 k-points) on 32 vCPUs (AMD EPYC), summing to 39 min.", "Together these used 54 vCPU-hours.", "These runs were for 5 cuts of its faces together."]}}